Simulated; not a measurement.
{"formula": "V2GeN", "space_group": "R-3m", "property": "magnetic ordering temperature, exchange couplings and magnons", "method": {"name": "r²SCAN linear response, with a classical Monte Carlo", "program": "The DFT code and UppASD 6.0.2"}, "notes": ["The spins are turned slightly, with all the electrons free to relax, and the energy is mapped on E = −Σ J e·e over pairs of unit vectors, so a positive J favours parallel spins.", "The Curie–Weiss temperature is much rougher than an ordering temperature, and can have the wrong sign where couplings compete.", "A coupling's neighbours are the number of such pairs that an atom of its first site has, on average.", "The remaining notes are on the crystal's structure and ground state.", "r²SCAN can give a metal moments that are too large, or that the real one lacks, and can choose the wrong order."], "caution": "Some of these results are doubtful; see the notes after them.", "structure": {"cell": {"a": 3.007, "c": 18.588}, "sites": [["V", "6c", 0, 0, 0.2229], ["Ge", "3a", 0, 0, 0], ["N", "3b", 0, 0, 0.5]], "relaxed_in": "r²SCAN", "starting_structure": "a calculated one from the Alexandria database"}, "values": {"neel_temperature_K": 768, "mean_field_temperature_K": 1030, "curie_weiss_temperature_K": -610, "model_keeps_the_order": true, "magnon_bandwidth_meV": 414, "fastest_magnon_speed_km_per_s": 130, "slowest_magnon_speed_km_per_s": 68, "mean_spins_with_what_they_induce_μB": {"V": 1.53}, "chief_couplings": [{"pair": "V–V", "distance_Å": 2.72, "neighbours": 3, "spins": "opposed", "J_meV": -53.8}, {"pair": "V–V", "distance_Å": 3.01, "neighbours": 6, "spins": "parallel", "J_meV": -1.8}, {"pair": "V–V", "distance_Å": 4.05, "neighbours": 3, "spins": "opposed", "J_meV": -15.9}, {"pair": "V–V", "distance_Å": 4.46, "neighbours": 3, "spins": "parallel", "J_meV": 22.9}, {"pair": "V–V", "distance_Å": 5.21, "neighbours": 6, "spins": "parallel", "J_meV": 2.2}, {"pair": "V–V", "distance_Å": 6.01, "neighbours": 6, "spins": "parallel", "J_meV": -4.0}]}, "ground_state": {"method": "r²SCAN", "program": "dft", "energy_above_hull_meV_per_atom": 67, "magnetic_order": "antiferromagnetic"}, "notes_on_the_results": {"notes": ["In this calculation it is a metal.", "All of one atom's couplings add up to: V +265 meV. In such a sum each counts as positive where it favours this order. The model fades them out between 12 and 24 Å, and each sum is of the faded ones, though the chief couplings are given whole. In the model, parallel spins lie 212 meV per spin above this order, with the structure held.", "In the model this order is stable against every small turn, so no spiral, canting or other order lies lower.", "The magnons are from linear spin-wave theory without anisotropy. The higher magnons would be broadened by the electrons' spin flips.", "The response is on a k-mesh of 1,024 points, with a smearing of 0.1 eV.", "A metal's distant couplings converge slowly. In our test on 142 metals of up to 16 atoms, by the force theorem, a k-mesh 1.5 times as fine, with the couplings faded out by 36 Å, changed the mean-field temperature by a median 1%. It changed those stiffnesses and magnon speeds that we would give as values by a median 3%, and one in ten by over 14%, and it reversed the order's stability against small turns in 9 of the metals.", "The remaining notes are on the crystal's structure and ground state.", "The crystal's relaxation began in space group C2/m with 4 atoms in the primitive cell, and ended within 0.03 Å of the higher symmetry of space group R-3m.", "Another structure of this formula, one from OQMD in space group P6_3/mmc, lies 19 meV per atom below the crystal."]}, "run_times": {"this_property": ["r²SCAN single point (8 atoms, 162 k-points, spin-polarised, light settings): 9 s on 4 vCPUs (Intel Xeon).", "r²SCAN single point with exchange couplings (8 atoms, 1,024 k-points, spin-polarised): 10 min on 8 vCPUs (Intel Xeon).", "UppASD, classical Heisenberg Monte Carlo temperature scan with the model's ground state and spin waves (4 spins and 4,790 couplings per cell, supercells of some thousands of spins): 16 min on 4 vCPUs (AMD EPYC).", "Together these used 2.5 vCPU-hours."]}}